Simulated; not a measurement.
{"formula": "Rb2KCrOF5", "space_group": "Fmm2", "property": "relaxed structure and formation energy", "method": {"name": "r²SCAN+U (U = 1 eV on Cr)", "program": "dft", "known_error": "On oxides and halides with a U in our tests, it missed measured formation enthalpies by 0.03 eV per atom and volumes by 1% on average. Its competing phases and elements may have used any of our builds. Put on one zero, their energies agreed within 0.13 meV per atom in nine of ten, but about one magnetic run in fifty ended in another state."}, "notes": ["A learned potential took the relaxation's first steps, and DFT finished it. No distortion of lower symmetry was looked for, except any that an order of spins or orbitals brings, so the crystal may be unstable against one.", "The hull is built from a list of measured and predicted phases of these elements, in the same method. Most of those were relaxed by a learned potential and then loosely by DFT, which in a few left the potential's cell as it was.", "The energies of the metals with a U, and of O₂, F₂ and Cl₂, each have a shift that is fitted to measured formation enthalpies.", "In our tests on fluorides of Cr and Co, the method favoured the metal's higher valence by about 0.2 eV per metal atom, which bears on the energy above the hull.", "A label such as F1 counts that element's sites, in the structure's order.", "The formation energy is relative to bcc Rb, bcc K, Cr's fitted energy, O₂'s fitted energy and F₂'s fitted energy.", "Our list of phases has no other structure of this formula, so none was compared.", "In our tests on five chlorides and bromides, the gap in r²SCAN with a U was up to 1.5 eV too narrow. We have tested no fluoride, whose gap may be several eV too narrow.", "r²SCAN+U can choose the wrong magnetic order, or give one to a crystal that really has none.", "With a U, an order of the d orbitals can distort a crystal far more than it really does."], "caution": "Some of these results are doubtful; see the notes after them.", "structure": {"cell": {"a": 8.725, "b": 8.843, "c": 8.767}, "sites": [["Rb", "8b", 0.25, 0.25, 0], ["K", "4a", 0, 0, 0.2474], ["Cr", "4a", 0, 0, 0.7601], ["O", "4a", 0, 0, 0.9513], ["F", "4a", 0, 0, 0.5328], ["F", "8c", 0, 0.2163, 0.7479], ["F", "8d", 0.2141, 0, 0.7358]], "relaxed_in": "r²SCAN+U (U = 1 eV on Cr)", "before_relaxation": {"source": "a calculated one from the Alexandria database", "space_group": "I4mm", "cell": {"a": 6.339, "c": 8.929}, "sites": [["Rb", "4b", 0, 0.5, 0], ["K", "2a", 0, 0, 0.2466], ["Cr", "2a", 0, 0, 0.7587], ["O", "2a", 0, 0, 0.9511], ["F", "2a", 0, 0, 0.5328], ["F", "8c", 0.2155, 0.2155, 0.7417]]}}, "values": {"formation_energy_eV_per_atom": -2.841, "energy_above_hull_meV_per_atom": 74, "band_gap_eV": 0.79, "gap_is_direct": false, "least_direct_gap_eV": 0.89, "density_g_per_cm3": 3.66, "volume_Å3_per_atom": 16.91, "magnetic_order": "ferromagnetic", "kind_of_order_is_decided_in_this_method": false, "net_moment_μB_per_formula_unit": 2.0, "dimensions_of_bonding": 3, "is_polar": true, "nearest_neighbours_Å": {"Cr–O": 1.68, "Cr–F": 1.88, "K–F": 2.5, "Rb–F": 3.04}, "neighbours": {"Rb": "10 F at 3.04 to 3.22 Å and 2 O at 3.13 Å [distorted RbF₁₀O₂ cuboctahedron]", "K": "5 F (3 at 2.50 and 2 at 2.51 Å) and 1 O at 2.60 Å [KF₅O octahedron]", "Cr": "1 O at 1.68 Å and 5 F (2 at 1.88, 2 at 1.92 and 1 at 1.99 Å) [CrOF₅ octahedron, uneven bonds, angles 83 to 97°]", "O": "1 Cr at 1.68 Å, 1 K at 2.60 Å and 4 Rb at 3.13 Å", "F1, F2 and F3": "1 Cr at 1.88 to 1.99 Å, 1 K at 2.50 to 2.51 Å and 4 Rb at 3.04 to 3.22 Å"}, "shortest_distances_of_other_pairs_Å": {"Rb–Cr": 3.75, "Rb–K": 3.79}, "lowest_mixture_of_other_formulas": [{"formula": "Rb2KCrF6", "space_group": "I4/m", "share_of_atoms": 0.8, "formation_energy_eV_per_atom": -3.132, "structure_is_from": "the Materials Project"}, {"formula": "Rb2CrO4", "space_group": "Pnma", "share_of_atoms": 0.14, "formation_energy_eV_per_atom": -2.085, "structure_is_from": "the Materials Project"}, {"formula": "KF", "space_group": "Fm-3m", "share_of_atoms": 0.04, "formation_energy_eV_per_atom": -2.939, "structure_is_from": "the Materials Project"}, {"formula": "O2", "share_of_atoms": 0.02}], "energy_above_that_mixture_meV_per_atom": 74}, "notes_on_the_results": {"notes": ["Another state ties with parallel spins, which are shown by convention.", "The lowest orders that were compared lie within 1 meV per magnetic atom of each other, so in this method the crystal would order only below about 10 K, if at all, unless other pairs of spins couple more strongly.", "The crystal's relaxation began in space group I4mm with 10 atoms in the primitive cell, and didn't keep that symmetry.", "The magnetic order is undecided, since the lowest states are too close to rank with confidence.", "The gap depends on the order: in r²SCAN+U and on the same k-points, another state, with opposed spins and no net moment, has a gap that is 0.07 eV wider.", "Occupations of the d shells' natural orbitals, out of 1 for each spin, with U = 1 eV on Cr: Cr, majority 0.97 × 2, 0.45, 0.39, 0.26 and minority 0.32, 0.23, 0.21, 0.19, 0.11.", "The electrons with a U may settle in several states, and this is the lowest that a search found in this cell. The orbitals with a U have less symmetry than the starting structure, and the atoms were free to follow.", "The band gap is indirect, from the zone-boundary point k = (0, 0, 1) to the zone-boundary point k = (0, 1, 0). Both edges of the gap belong to the majority spin. The least direct gap within one spin lies at the zone-boundary point k = (0, 1, 0). Here k is in the reciprocal axes of the conventional cell."]}, "run_times": {"relaxation_and_ground_state": ["The learned potential PET-OMat, first guess at the structure, which DFT may not use (10 atoms): 14 s on 4 vCPUs (AMD EPYC).", "r²SCAN+U single point (10 atoms, 75 k-points, spin-polarised): 33 s on 4 vCPUs (Intel Xeon).", "r²SCAN+U search for the lowest filling of the orbitals, 3 runs (10 atoms, 16 k-points, spin-polarised, light settings): 11 to 73 s each on 4 vCPUs (Intel Xeon), summing to 1.9 min.", "r²SCAN+U single point, 15 runs: from 7 s (10 atoms, 3×3×3 k-mesh, spin-polarised, light settings) to 53 s (10 atoms, 6×6×6 k-mesh, spin-polarised) on 4 vCPUs (Intel Xeon), summing to 5.0 min.", "r²SCAN+U single point (20 atoms, 32 k-points, spin-polarised, light settings): 20 s on 16 vCPUs (Intel Xeon).", "r²SCAN+U relaxation, 6 runs: from 15 s (10 atoms, 6×6×6 k-mesh, 2 steps) to 32 s (20 atoms, 108 k-points, spin-polarised, 2 steps) on 16 vCPUs, summing to 2.2 min.", "r²SCAN+U relaxation (10 atoms, 5×5×5 k-mesh, 7 steps): 33 s on 4 vCPUs (Intel Xeon).", "r²SCAN+U single point with band energies, 2 runs (10 atoms, 6×6×6 k-mesh, spin-polarised): 18 s (bands at 23 k-points) and 25 s (bands at 148 k-points) on 16 vCPUs (Intel Xeon).", "Together these used 85 vCPU-minutes."]}}